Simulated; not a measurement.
{"formula": "Rb2CuAgH4", "space_group": "Fddd", "property": "orbital make-up of the electronic states", "method": {"name": "r²SCAN, with Löwdin's projections of the states", "program": "our DFT code", "known_error": "In our tests on 61 crystals, our DFT code and VASP agreed within 0.05 eV on a centre and 1 point on a share nine times in ten, but another choice of orbitals often changes a share by 10 to 60% of itself, and typically moves a centre by 0.1 eV, or by 0.3 for an early metal's d and 0.7 for a metal's p."}, "notes": ["Our DFT code projects the states on free atoms' orbitals, made orthogonal by Löwdin's method, and our own script averages over energy, so counts and shares are approximate.", "A shell's centre is the mean energy of the middle 80% of its filled states, over all its element's atoms, and its marks are the means around their 10% and 90% points. Its count includes its share of the bonds, so a formally empty shell has one too.", "Energies are from the valence-band top, and states are counted down to −12 eV, or −17 for Rb 4p. A shell may have gaps between its marks, so its centre is a mean and needn't be a level. Weight in a distant band can pull a mark far out, and the centre too.", "The shares of the highest filled and the lowest empty state are means over any states that are degenerate with them. Those within 0.3 eV can differ, since a flatter band nearby can outweigh that state.", "These states are calculated without spin–orbit coupling, which would split Rb 4p.", "The remaining notes are on the crystal's structure and ground state.", "The gap in r²SCAN is typically 20 to 30% too narrow, by our tests."], "caution": "Some of these results are doubtful; see the notes after them.", "values": {"filled_shells": {"Rb 4p": {"electrons_per_atom": 6.0, "centre_eV": -11.94, "lower_mark_eV": -12.2, "upper_mark_eV": -11.7}, "Cu 3d": {"electrons_per_atom": 9.8, "centre_eV": -1.89, "lower_mark_eV": -3.7, "upper_mark_eV": -0.8}, "Ag 4d": {"electrons_per_atom": 9.8, "centre_eV": -4.2, "lower_mark_eV": -5.5, "upper_mark_eV": -2.4}, "H 1s": {"electrons_per_atom": 1.5, "centre_eV": -3.5, "lower_mark_eV": -6.1, "upper_mark_eV": -0.4}}, "shares_within_0.3_eV_of_the_valence_band_top_percent": {"H 1s": 47, "Cu 3d": 34, "Ag 4d": 10, "the rest": 9}, "shares_within_0.3_eV_of_the_conduction_band_bottom_percent": {"H 1s": 3, "Cu 3d": 1, "Ag 4d": 1, "the rest": 95}, "shares_of_the_highest_filled_state_percent": {"H 1s": 51, "Cu 3d": 31, "Ag 4d": 12, "the rest": 6}, "shares_of_the_lowest_empty_state_percent": {"Ag 4d": 1, "Cu 3d": 1, "the rest": 98}}, "structure": {"origin_choice": 2, "cell": {"a": 4.963, "b": 11.633, "c": 21.104}, "sites": [["Rb", "16g", 0.125, 0.125, 0.452], ["Cu", "8a", 0.125, 0.125, 0.125], ["Ag", "8b", 0.125, 0.125, 0.625], ["H", "32h", 0.0884, 0.2923, 0.3322]], "relaxed_in": "r²SCAN", "starting_structure": "a calculated one from the Alexandria database"}, "ground_state": {"method": "r²SCAN", "program": "our DFT code", "energy_above_hull_meV_per_atom": 20, "magnetic_order": "none"}, "notes_on_the_results": {"notes": ["The highest energy at which Rb 4p holds most of the states is −11.67 eV, and the next band begins 4.55 eV above that.", "The rest of the states lies in shells that aren't named, such as most elements' outer s, or in no orbital, as between the atoms. At the conduction-band bottom it is so large that the named shells are a poor description. Most metals' empty p shells aren't projected on, so their neighbours' counts and shares take in part of that weight."]}, "run_times": {"this_property": ["Our DFT code, r²SCAN single point with density of states (16 atoms, 6×6×6 k-mesh, 13×13×13 k-mesh for the density of states): 46 s on 16 vCPUs (Intel Xeon)."]}}